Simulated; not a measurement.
{"formula": "Ni14IrGa", "space_group": "Amm2", "property": "Mössbauer parameters", "of": {"nucleus": "193Ir"}, "method": {"name": "r²SCAN", "program": "dft", "known_error": "These runs use the DFT code's usual PAW data, as the ground state did."}, "notes": ["The hyperfine field rests on the calculated magnetic order, leaves out its orbital and dipolar parts, which can be as large, and isn't given as a value. It has hardly been tested at this nucleus, and may be several times off.", "Spin–orbit coupling is left out, which can move the gradients at and beside Ir. In our tests it moved some heavy elements' by next to nothing, and Bi's in Bi₂Se₃ by over half.", "The gradients are those of the magnetic state, whose order, uneven filling of the orbitals or slight distortion can give a site a gradient or an asymmetry that the structure's symmetry forbids.", "The remaining notes are on the crystal's structure and ground state.", "r²SCAN can give a metal moments that are too large, or that the real one lacks, and can choose the wrong order."], "structure": {"cell": {"a": 8.147, "b": 4.98, "c": 8.681}, "sites": [["Ni", "2a", 0, 0, 0.0005], ["Ni", "2a", 0, 0, 0.5], ["Ni", "4c", 0.2454, 0, 0.1653], ["Ni", "4c", 0.2464, 0, 0.6662], ["Ni", "4d", 0, 0.2505, 0.7493], ["Ni", "4e", 0.5, 0.2487, 0.0815], ["Ni", "8f", 0.2444, 0.2489, 0.9174], ["Ir", "2b", 0.5, 0, 0.3307], ["Ga", "2b", 0.5, 0, 0.8311]], "relaxed_in": "r²SCAN", "starting_structure": "a calculated one from the Alexandria database"}, "values": {"sites": {"Ir": {"isomer_shift_mm_per_s": 0.76, "quadrupole_splitting_mm_per_s": 0.81, "Vzz_1e21_V_per_m2": 5.19, "asymmetry": 0.28, "Vzz_axis": "along a", "contact_hyperfine_field_T": null}}}, "ground_state": {"method": "r²SCAN", "program": "dft", "energy_above_hull_meV_per_atom": 38, "magnetic_order": "ferromagnetic"}, "notes_on_the_results": {"notes": ["The parameters are for atoms at rest. Velocities are for the γ ray of 73 keV. The splitting has the sign of eQVzz, for the ground level's tabulated quadrupole moment Q of +751 mb (Stone, IAEA, INDC(NDS)-0833, 2021).", "At Ir the calculation gives a contact hyperfine field of −45.9 T, counted as positive along the crystal's net spin moment.", "By Löwdin's projections in the DFT code, Ir's d orbitals hold 8.13 electrons, and dxy + dx²−y² − (dxz + dyz)/2 − dz² is +0.03, with z along the axis of Vzz. These counts move charge from anions to cations, so they compare only between sites with like neighbours, and to about 0.03 electron. A positive imbalance makes Vzz more positive, but uneven p orbitals, which aren't counted, often outweigh it.", "The isomer shift is against Ir metal, from the density at the nucleus by a straight line that is fitted to the measured shifts of 7 sites. So few sites make the known error itself unsure, and five of them are complex ions, which we calculated in salts of our own choice."]}, "run_times": {"this_property": ["r²SCAN single point with electric field gradients (16 atoms, 1,024 k-points, spin-polarised): 8.0 min on 16 vCPUs (Intel Xeon).", "r²SCAN single point with electric field gradients on a coarser k-mesh as a check (16 atoms, 480 k-points, spin-polarised): 2.9 min on 16 vCPUs (Intel Xeon).", "r²SCAN single point (16 atoms, 1,296 k-points, spin-polarised): 17 min on 16 vCPUs (Intel Xeon).", "Together these used 7.4 vCPU-hours."]}}